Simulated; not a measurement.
{"formula": "Ta2Al", "space_group": "P4_2/mnm", "property": "relaxed structure and ground state", "method": {"name": "PBE+D3", "program": "dft", "in_general": "The crystal is relaxed with density functional theory in a plane-wave PAW code, using PBE+D3, with spin. That is PBE, a GGA functional, with the D3(BJ) correction for dispersion forces. DFT starts from a learned potential's guess (PET-MAD or PET-OMat) where that lies near the starting structure, and from the starting structure too where the guess goes far. A few collinear magnetic orders are tried wherever a moment survives, and the relaxation keeps the starting symmetry unless such an order lowers it. All this is at 0 K, for perfectly ordered crystals, without zero-point energy, spin–orbit coupling or a Hubbard U."}, "structure": {"cell": {"a": 9.842, "c": 5.164}, "sites": [["Ta", "4f", 0.3976, 0.3976, 0], ["Ta", "8i", 0.1292, 0.4642, 0], ["Ta", "8j", 0.1815, 0.1815, 0.2518], ["Al", "2a", 0, 0, 0], ["Al", "8i", 0.0666, 0.7379, 0]], "relaxed_in": "PBE+D3", "starting_structure": "a calculated one from the Materials Project", "before_relaxation": {"space_group": "P4_2/mnm", "cell": {"a": 9.905, "c": 5.195}, "sites": [["Ta", "4f", 0.398, 0.398, 0], ["Ta", "8i", 0.1292, 0.4642, 0], ["Ta", "8j", 0.1814, 0.1814, 0.2518], ["Al", "2a", 0, 0, 0], ["Al", "8i", 0.0664, 0.7376, 0]]}}, "values": {"volume_Å3_per_atom": 16.68, "density_g_per_cm3": 12.91, "formation_energy_eV_per_atom": -0.259, "band_gap_eV": 0.0, "magnetic_order": "none"}, "notes_on_the_results": {"notes": ["Relaxed Ta₂Al: space group P4_2/mnm, 30 atoms in the primitive cell, 16.68 Å³ per atom, 12.91 g/cm³", "Neighbours: Ta1 has 9 Ta at 2.72 to 3.28 Å and 6 Al (2 at 2.95 and 4 at 3.04 Å). Ta2 has 10 Ta (2 at 2.64 to 2.72 and 8 at 3.11 to 3.19 Å) and 4 Al (1 at 2.76, 1 at 2.77 and 2 at 2.81 Å). Ta3 has 9 Ta (2 at 2.56 to 2.60 and 7 at 3.11 to 3.28 Å) and 5 Al (1 at 2.84, 2 at 2.85 and 2 at 2.88 Å). Al1 has 4 Al at 2.66 Å and 8 Ta (4 at 2.84 and 4 at 2.95 Å) [icosahedron]. Al2 has 2 Al at 2.66 and 2.72 Å and 10 Ta at 2.76 to 3.04 Å [icosahedron].", "Formation energy: −0.259 eV per atom, from bcc Ta (space group Im-3m) and fcc Al (space group Fm-3m).", "Magnetism: no moments. No lower state came from starting with parallel spins.", "Band gap (PBE+D3): none, so it is a metal. The density of states at the Fermi level, averaged over about 0.1 eV, is 0.55 per eV per atom."]}, "run_times": {"this_calculation": ["The learned potential PET-MAD, first guess at the structure, which DFT may not use (30 atoms): 12 s on 4 vCPUs (Intel Xeon).", "PBE+D3 single point, 4 runs (30 atoms): from 26 s (72 k-points, light settings) to 48 s (72 k-points, spin-polarised, light settings) on 4 vCPUs (Intel Xeon), summing to 2.7 min.", "PBE+D3 single point (30 atoms, 180 k-points): 13 s on 16 vCPUs (AMD EPYC).", "PBE+D3 relaxation (30 atoms, 72 k-points, 5 steps): 18 s on 16 vCPUs (Intel Xeon).", "PBE+D3 single point with band energies (30 atoms, 90 k-points, bands at 72 k-points): 1.9 min on 16 vCPUs (Intel Xeon).", "s-dftd3, D3 dispersion energies at several volumes (30 atoms): 2 s on 4 vCPUs (AMD EPYC).", "Together these used 50 vCPU-minutes."]}}